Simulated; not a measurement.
{"formula": "C6H14F4HfN2O2", "space_group": "C2/c", "property": "refractive index and optical absorption", "method": {"name": "r²SCAN+rVV10 by independent particles, moved to HSE06's gap, without excitons, local fields, phonons or spin–orbit coupling", "program": "dft", "known_error": "In our tests on three crystals of molecules or rare-gas atoms the refractive index was 6 to 9% too high, partly because their relaxed cells are denser than the measured ones."}, "notes": ["The onsets rest on HSE06's gap, which is too narrow in such crystals, and leave out excitons, which lower a real edge and so take back much of that error, or reverse it. In our two tests, that gap lay 0.3 and 0.4 eV above the measured edge of absorption.", "Coordinates of k are in the reciprocal axes of the conventional cell.", "The remaining notes are on the crystal's structure and ground state.", "In a crystal of molecules, the gap in r²SCAN+rVV10 was typically 35 to 45% narrower than by G₀W₀ in our tests."], "values": {"refractive_index_at_long_wavelengths": 1.57, "electronic_permittivity": 2.46, "refractive_index_at_589_nm": 1.58, "refractive_index_at_589_nm_by_polarisation": {"at 20° from a": 1.55, "along b": 1.57, "at 30° from c": 1.63}, "birefringence_at_long_wavelengths": 0.066, "birefringence_at_589_nm": 0.075, "abbe_number": 51, "onset_of_direct_absorption_at_1_per_μm_eV": 6.17, "onset_above_band_gap_eV": 0.0, "onset_of_direct_absorption_at_10_per_μm_eV": 6.19, "direct_absorption_at_589_nm_per_μm": 0, "efficiency_of_an_ideal_solar_cell_0.5_μm_thick_by_direct_absorption_percent": 0.0}, "structure": {"cell": {"a": 13.835, "b": 6.849, "c": 11.31, "beta": 99.86}, "sites": [["N", "8f", 0.1418, 0.0803, 0.017], ["H", "8f", 0.017, 0.2441, 0.0101], ["H", "8f", 0.0742, 0.0674, 0.1691], ["H", "8f", 0.1407, 0.146, 0.6409], ["H", "8f", 0.205, 0.1293, 0.4198], ["H", "8f", 0.2046, 0.0686, 0.1982], ["H", "8f", 0.2117, 0.4992, 0.4703], ["H", "8f", 0.2363, 0.1157, 0.8927], ["Hf", "4e", 0, 0.5076, 0.25], ["C", "8f", 0.0752, 0.2, 0.9614], ["C", "8f", 0.1398, 0.0134, 0.1386], ["C", "8f", 0.2231, 0.0127, 0.9611], ["O", "8f", 0.0779, 0.2632, 0.857], ["F", "8f", 0.0744, 0.3099, 0.3531], ["F", "8f", 0.0995, 0.4664, 0.6447]], "relaxed_in": "r²SCAN+rVV10", "starting_structure": "a measured one from the Crystallography Open Database"}, "ground_state": {"method": "r²SCAN+rVV10", "program": "dft", "energy_above_hull_meV_per_atom": 142, "magnetic_order": "none"}, "notes_on_the_results": {"notes": ["Every transition is moved up by 1.10 eV, which makes the least direct gap 6.17 eV, as in HSE06. That is also its band gap.", "The transition across r²SCAN+rVV10's least direct gap, at a point near k = (0, 0.42, 0), is weak: its Kane energy 2|p|²/m is 0.10 eV, as a mean over polarisations. The first transition at that point whose mean Kane energy is 1 eV or more lies 0.06 eV higher. But absorption is strong just above that gap, so the transition across the least direct gap doesn't describe the edge.", "Some polarisation reaches 1 per μm at 6.17 eV, and at 6.51 eV all of them do, a spread of 0.34 eV. The first polarisation lies at 49° from a and the last at 21° from a, 70° apart.", "Up to 13 eV, the mean ε₂, smoothed by 0.1 eV, has peaks of 3.1 at 6.4 eV, 0.83 at 9.0 eV and 3.0 at 10.1 eV.", "The remaining notes are on the crystal's structure and ground state.", "Its volume ends 6% smaller than in the measured structure from which it began. The calculation leaves out thermal and zero-point expansion."]}, "run_times": {"this_property": ["HSE06 single point with band energies (58 atoms, 15 k-points, bands at 7 k-points): 60 s on 16 vCPUs (Intel Xeon).", "r²SCAN+rVV10 single point with independent-particle optics (58 atoms, 36 k-points, 257 bands, k·p interpolation between the k-points): 53 s on 16 vCPUs (Intel Xeon).", "r²SCAN+rVV10 single point with independent-particle optics (58 atoms, 36 k-points, 1 k-point for the optics, 102 empty bands): 41 s on 16 vCPUs (Intel Xeon).", "Together these used 41 vCPU-minutes."]}}